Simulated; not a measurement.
{"material": "amorphous Si₀.₈B₀.₂O₁.₃₈N₀.₃₅ on InAs", "family": "amorphous insulators on silicon, germanium and other cubic channels", "design": {"channel": "InAs", "host": "Si", "guest": "B", "share": 0.2, "nitrogen": 0.2}, "what": "one periodic stack of amorphous Si₀.₈B₀.₂O₁.₃₈N₀.₃₅ and InAs(001), with two interfaces", "formula": "In48As40B13N25O100Si53", "method": "A stack is periodic, with two abrupt interfaces on InAs(001), and has no native oxide, interlayer, hydrogen or fixed charge. Both of the channel's faces end in In. The insulator has just enough extra anions to take the electrons of the faces' cut bonds. The insulator was melted and quenched between the faces by the learned potential PET-MAD, with every mass set to 25 u, under restraints that keep the channel whole, its back bonds free of anions, the anions apart and the film unpolarised. Then r²SCAN relaxed it for up to about eight steps at one k-point, with the channel's inner planes held, and lined up the two sides by the potentials at their atoms. The insulator's edges are medians over 6 cells of the glass alone, which PET-MAD quenched and r²SCAN relaxed. They are from PBE0 with 1/ε∞ of exact exchange, in one snapshot of PET-MAD's zero-point and 300 K vibrations. The channel's edges are HSE06's at r²SCAN's lattice, with the valence edge raised as spin–orbit coupling raises r²SCAN's. The code is our DFT code, but for the channel's lattice and spin–orbit shift and the glass's ε∞, which are VASP's.", "check_against_measurements": {"summary": "This method failed its check, against internal photoemission from one group on 12 channels and photoemission from seven groups on silicon. Between channels, a change in the insulator's conduction edge over the channel's valence edge was 0.68 eV off (root mean square), where 0.5 was allowed and predicting no change gives 0.70. A change of insulator was 0.69 eV off for electrons, against 0.64, and 0.87 for holes, against 0.92. Without silica, both were about twice as far off as predicting no change. Against internal photoemission, the conduction edges of insulators other than silica lay 0.5 eV too low on silicon, on average, and 0.5 eV too high on germanium. Barriers for holes were 0.7 eV too high on average, and Al₂O₃'s and HfO₂'s on silicon 0.9 to 2.3 eV too high. Nine of the alloy channels weren't compared, SiGe among them. The channel's gap, which the barrier for electrons subtracts, is unchecked, as are the density, the permittivity and the bonds.", "properties": {}}, "caveats": ["The potential feels no long-range field, and it sets where the ions near the interface end up, and so the interface's dipole. Melting eight pairs again in r²SCAN moved their mean barriers by up to 0.7 eV, and the standard errors leave that out.", "A stack has a gap if r²SCAN gives it over 0.3 eV at its one k-point. The others are averaged in, and the mean is unsound if they are the majority.", "By our own rule, a cell is partly crystallised if its cations' strongest Bragg peak is over half a perfect crystal's. Glassy ones have 0.15 to 0.4 of it, and some lie between.", "The hybrid's gaps of these glasses can miss those of real films by about 2 eV either way. Silica's is 9.9 eV against a measured 8.9 (Afanas'ev and Stesmans, 2000)."], "this_stack": {"electron_barrier_ev": null, "hole_barrier_ev": null, "r2scan_gap_at_one_k_point_ev": 0.02}, "mean_of_all_stacks": {"electron_barrier_ev": null, "hole_barrier_ev": null, "percent_with_a_gap": 40.0}, "partly_crystallised": false, "strongest_bragg_peak_of_the_cations": 0.186, "mean_atom_of_the_channel_faces": {"bonds_to_insulator_anions": 1.875, "bonds_to_insulator_cations": 0.125, "bonds_along_the_face": 0.125, "share_with_under_four_bonds": 0.125}, "largest_force_left_ev_angstrom": 0.08, "quench_ps": 13.8, "structure_from_learned_potential": {"lattice_angstrom": [[12.219, 0.0, 0.0], [0.0, 12.219, 0.0], [0.0, 0.0, 34.468]], "sites_fractional": [["In", 0.0057, 0.9881, 0.4199], ["In", 0.2157, 0.2444, 0.4459], ["In", 0.9513, 0.4635, 0.4331], ["In", 0.2869, 0.789, 0.4523], ["In", 0.4827, 0.0185, 0.4476], ["In", 0.8107, 0.2807, 0.4449], ["In", 0.503, 0.4742, 0.4392], ["In", 0.7821, 0.802, 0.4433], ["As", 0.1218, 0.3801, 0.3962], ["As", 0.3613, 0.1374, 0.4003], ["As", 0.1489, 0.8518, 0.3941], ["As", 0.3835, 0.6335, 0.4057], ["As", 0.6396, 0.3623, 0.3985], ["As", 0.8753, 0.1336, 0.3919], ["As", 0.6203, 0.8938, 0.4025], ["As", 0.8604, 0.6344, 0.3988], ["In", 0.0061, 0.2538, 0.3515], ["In", 0.2542, 0.0035, 0.3544], ["In", 0.9976, 0.7409, 0.3545], ["In", 0.2558, 0.5078, 0.3567], ["In", 0.4983, 0.2492, 0.3556], ["In", 0.7458, 0.0015, 0.3541], ["In", 0.5055, 0.7564, 0.3574], ["In", 0.7465, 0.502, 0.354], ["As", 0.125, 0.125, 0.3102], ["As", 0.375, 0.375, 0.3102], ["As", 0.125, 0.625, 0.3102], ["As", 0.375, 0.875, 0.3102], ["As", 0.625, 0.125, 0.3102], ["As", 0.875, 0.375, 0.3102], ["As", 0.625, 0.625, 0.3102], ["As", 0.875, 0.875, 0.3102], ["In", 0.0, 0.0, 0.2659], ["In", 0.25, 0.25, 0.2659], ["In", 0.0, 0.5, 0.2659], ["In", 0.25, 0.75, 0.2659], ["In", 0.5, 0.0, 0.2659], ["In", 0.75, 0.25, 0.2659], ["In", 0.5, 0.5, 0.2659], ["In", 0.75, 0.75, 0.2659], ["As", 0.125, 0.375, 0.2216], ["As", 0.375, 0.125, 0.2216], ["As", 0.125, 0.875, 0.2216], ["As", 0.375, 0.625, 0.2216], ["As", 0.625, 0.375, 0.2216], ["As", 0.875, 0.125, 0.2216], ["As", 0.625, 0.875, 0.2216], ["As", 0.875, 0.625, 0.2216], ["In", 0.0, 0.25, 0.1772], ["In", 0.25, 0.0, 0.1772], ["In", 0.0, 0.75, 0.1772], ["In", 0.25, 0.5, 0.1772], ["In", 0.5, 0.25, 0.1772], ["In", 0.75, 0.0, 0.1772], ["In", 0.5, 0.75, 0.1772], ["In", 0.75, 0.5, 0.1772], ["As", 0.125, 0.125, 0.1329], ["As", 0.375, 0.375, 0.1329], ["As", 0.125, 0.625, 0.1329], ["As", 0.375, 0.875, 0.1329], ["As", 0.625, 0.125, 0.1329], ["As", 0.875, 0.375, 0.1329], ["As", 0.625, 0.625, 0.1329], ["As", 0.875, 0.875, 0.1329], ["In", 0.0065, 0.9969, 0.0883], ["In", 0.245, 0.2576, 0.0888], ["In", 0.0028, 0.4993, 0.0894], ["In", 0.2445, 0.7575, 0.0888], ["In", 0.4999, 0.9983, 0.0906], ["In", 0.7597, 0.2411, 0.0899], ["In", 0.4952, 0.5035, 0.0876], ["In", 0.7631, 0.735, 0.0922], ["As", 0.119, 0.3747, 0.0422], ["As", 0.3748, 0.1251, 0.0453], ["As", 0.1105, 0.8633, 0.0409], ["As", 0.3834, 0.6452, 0.0462], ["As", 0.629, 0.3654, 0.0471], ["As", 0.8954, 0.1371, 0.0452], ["As", 0.6262, 0.8584, 0.0543], ["As", 0.8878, 0.6285, 0.0448], ["In", 0.9447, 0.3153, 0.9934], ["In", 0.2462, 0.9957, 0.0066], ["In", 0.9637, 0.7486, 0.9816], ["In", 0.2317, 0.5326, 0.0113], ["In", 0.5361, 0.213, 0.006], ["In", 0.7808, 0.9696, 0.0226], ["In", 0.5471, 0.7417, 0.9967], ["In", 0.759, 0.4936, 0.0064], ["N", 0.9911, 0.6268, 0.9391], ["O", 0.2199, 0.9675, 0.5399], ["N", 0.5964, 0.6165, 0.8329], ["Si", 0.9381, 0.9475, 0.5038], ["O", 0.9402, 0.3964, 0.7791], ["O", 0.598, 0.4921, 0.7639], ["N", 0.5326, 0.0721, 0.607], ["Si", 0.6176, 0.2238, 0.5004], ["N", 0.3093, 0.0619, 0.7058], ["Si", 0.5371, 0.8447, 0.5722], ["O", 0.0288, 0.8676, 0.525], ["Si", 0.6584, 0.6344, 0.88], ["N", 0.9406, 0.6029, 0.7519], ["N", 0.0552, 0.2926, 0.9444], ["O", 0.4151, 0.6517, 0.664], ["Si", 0.5325, 0.5447, 0.9508], ["O", 0.0538, 0.6186, 0.6216], ["N", 0.8821, 0.8979, 0.9807], ["N", 0.249, 0.7785, 0.5217], ["O", 0.4088, 0.0109, 0.8138], ["O", 0.2784, 0.338, 0.9444], ["Si", 0.8526, 0.6421, 0.5706], ["O", 0.1206, 0.6082, 0.5377], ["O", 0.5744, 0.1778, 0.9406], ["O", 0.6378, 0.4472, 0.5733], ["O", 0.9121, 0.5817, 0.5349], ["O", 0.3419, 0.9801, 0.6336], ["O", 0.4282, 0.6404, 0.9558], ["O", 0.6119, 0.7103, 0.6758], ["Si", 0.8543, 0.6037, 0.7122], ["Si", 0.2992, 0.6631, 0.6849], ["O", 0.544, 0.0327, 0.692], ["Si", 0.2325, 0.7438, 0.7659], ["O", 0.5569, 0.1792, 0.8647], ["Si", 0.3475, 0.4452, 0.5122], ["Si", 0.9035, 0.521, 0.7917], ["O", 0.9047, 0.7593, 0.5825], ["Si", 0.2458, 0.6475, 0.5406], ["O", 0.4475, 0.4223, 0.5418], ["Si", 0.4118, 0.8913, 0.7903], ["B", 0.0351, 0.9371, 0.6688], ["O", 0.7935, 0.079, 0.947], ["O", 0.2849, 0.8482, 0.7878], ["O", 0.4703, 0.1325, 0.7537], ["B", 0.6158, 0.4942, 0.6089], ["O", 0.8987, 0.4338, 0.9163], ["Si", 0.7185, 0.7866, 0.6822], ["O", 0.6598, 0.249, 0.614], ["Si", 0.2936, 0.515, 0.7985], ["N", 0.9167, 0.2038, 0.8112], ["Si", 0.6613, 0.0736, 0.9512], ["O", 0.0296, 0.3215, 0.8675], ["N", 0.9092, 0.2042, 0.7286], ["O", 0.1569, 0.2633, 0.5804], ["Si", 0.3345, 0.9037, 0.5248], ["N", 0.6066, 0.995, 0.9139], ["Si", 0.8834, 0.2772, 0.7712], ["O", 0.42, 0.3305, 0.8855], ["O", 0.5762, 0.2127, 0.5448], ["Si", 0.2769, 0.4233, 0.7172], ["O", 0.7888, 0.5823, 0.9584], ["Si", 0.7654, 0.9743, 0.568], ["Si", 0.0752, 0.9281, 0.9047], ["B", 0.0216, 0.6795, 0.7553], ["B", 0.3932, 0.3084, 0.6594], ["O", 0.4221, 0.5087, 0.8032], ["O", 0.7983, 0.7235, 0.7123], ["O", 0.7162, 0.0863, 0.7187], ["N", 0.0998, 0.7488, 0.7573], ["O", 0.5377, 0.7464, 0.5403], ["N", 0.1284, 0.2269, 0.4999], ["Si", 0.6689, 0.8627, 0.913], ["O", 0.6903, 0.9058, 0.6985], ["O", 0.7564, 0.5154, 0.7213], ["Si", 0.145, 0.8574, 0.5452], ["O", 0.6983, 0.7342, 0.4871], ["O", 0.854, 0.7623, 0.8366], ["Si", 0.1349, 0.3152, 0.5374], ["O", 0.0427, 0.5266, 0.4759], ["O", 0.5678, 0.3819, 0.832], ["O", 0.7261, 0.6556, 0.5585], ["O", 0.5594, 0.59, 0.6114], ["N", 0.9109, 0.9019, 0.4591], ["Si", 0.3889, 0.1268, 0.7908], ["B", 0.0955, 0.5757, 0.9358], ["O", 0.3364, 0.3007, 0.6261], ["O", 0.6458, 0.4439, 0.6425], ["Si", 0.4094, 0.0305, 0.596], ["O", 0.2111, 0.7172, 0.6566], ["Si", 0.9534, 0.0665, 0.8117], ["O", 0.0349, 0.4038, 0.5405], ["O", 0.2094, 0.1945, 0.8933], ["O", 0.9918, 0.848, 0.6475], ["O", 0.7509, 0.2804, 0.7607], ["O", 0.3189, 0.8938, 0.9658], ["Si", 0.6307, 0.3147, 0.652], ["Si", 0.5257, 0.6867, 0.6414], ["O", 0.7691, 0.5126, 0.7902], ["Si", 0.0199, 0.3846, 0.9082], ["O", 0.3971, 0.0836, 0.9061], ["O", 0.9941, 0.0709, 0.5068], ["O", 0.1109, 0.0926, 0.4516], ["O", 0.7432, 0.1988, 0.4896], ["N", 0.4259, 0.926, 0.5613], ["Si", 0.8689, 0.5658, 0.9224], ["B", 0.5447, 0.7127, 0.821], ["O", 0.6591, 0.8951, 0.571], ["O", 0.3289, 0.129, 0.5795], ["O", 0.2554, 0.6373, 0.7943], ["O", 0.331, 0.3268, 0.6947], ["O", 0.3049, 0.7222, 0.7263], ["Si", 0.0268, 0.5267, 0.5215], ["O", 0.0588, 0.1004, 0.8412], ["O", 0.1057, 0.4866, 0.9106], ["N", 0.1961, 0.6065, 0.9581], ["Si", 0.8704, 0.9683, 0.939], ["O", 0.9896, 0.0145, 0.9236], ["O", 0.8261, 0.945, 0.5281], ["O", 0.6448, 0.8236, 0.9569], ["N", 0.2437, 0.4193, 0.7632], ["B", 0.2326, 0.1066, 0.7346], ["O", 0.8674, 0.5691, 0.6102], ["N", 0.8074, 0.892, 0.9028], ["O", 0.3292, 0.578, 0.5142], ["O", 0.1125, 0.838, 0.9394], ["Si", 0.3114, 0.6288, 0.9312], ["N", 0.4925, 0.7967, 0.8094], ["O", 0.447, 0.922, 0.746], ["O", 0.3714, 0.4049, 0.4685], ["O", 0.2665, 0.1261, 0.7723], ["B", 0.1933, 0.3672, 0.7984], ["O", 0.6372, 0.0675, 0.9973], ["O", 0.335, 0.5221, 0.9037], ["O", 0.2415, 0.3902, 0.5297], ["O", 0.5882, 0.5603, 0.5086], ["Si", 0.254, 0.209, 0.6055], ["Si", 0.1596, 0.6976, 0.6139], ["O", 0.9871, 0.0278, 0.769], ["O", 0.1296, 0.2801, 0.8022], ["O", 0.2607, 0.5338, 0.6948], ["Si", 0.9975, 0.0916, 0.7262], ["O", 0.012, 0.8656, 0.8708], ["B", 0.8704, 0.6534, 0.8492], ["O", 0.2016, 0.1424, 0.6416], ["O", 0.1491, 0.9443, 0.6665], ["O", 0.7813, 0.7893, 0.6415], ["Si", 0.4422, 0.0363, 0.7216], ["B", 0.9516, 0.5898, 0.6355], ["O", 0.5124, 0.7947, 0.6152], ["Si", 0.1821, 0.2469, 0.9371], ["B", 0.0755, 0.1278, 0.488], ["Si", 0.5537, 0.4983, 0.8088], ["N", 0.8014, 0.6208, 0.8826], ["O", 0.8709, 0.9807, 0.8323], ["N", 0.9433, 0.5783, 0.8327], ["Si", 0.5746, 0.4442, 0.5322], ["N", 0.3791, 0.9135, 0.4786], ["O", 0.5348, 0.161, 0.4722], ["O", 0.1273, 0.1334, 0.7252], ["N", 0.2118, 0.9617, 0.8987], ["O", 0.6095, 0.3621, 0.4969], ["O", 0.7124, 0.2797, 0.6862], ["Si", 0.8869, 0.8404, 0.6197], ["O", 0.852, 0.9577, 0.6031], ["N", 0.5959, 0.5526, 0.9102], ["Si", 0.5263, 0.1037, 0.9014], ["O", 0.6308, 0.7695, 0.8829], ["O", 0.4632, 0.4269, 0.955], ["O", 0.1334, 0.8084, 0.5889], ["O", 0.4046, 0.235, 0.8175], ["Si", 0.6415, 0.6788, 0.5227], ["O", 0.5925, 0.5725, 0.9925], ["O", 0.2603, 0.6433, 0.5879], ["B", 0.7082, 0.5038, 0.7572], ["Si", 0.6183, 0.1538, 0.5847], ["Si", 0.8806, 0.8728, 0.8598], ["Si", 0.3737, 0.4034, 0.9203], ["Si", 0.7679, 0.2078, 0.72], ["Si", 0.2475, 0.0297, 0.6616], ["Si", 0.266, 0.0832, 0.91], ["N", 0.9693, 0.0077, 0.6899], ["B", 0.6506, 0.0088, 0.7022], ["O", 0.2964, 0.7455, 0.9087], ["Si", 0.4897, 0.2864, 0.8488], ["O", 0.2271, 0.1246, 0.9565], ["O", 0.5014, 0.3025, 0.6653], ["O", 0.7321, 0.0994, 0.5697], ["O", 0.9304, 0.5803, 0.6745], ["Si", 0.2465, 0.8527, 0.93], ["O", 0.2257, 0.4352, 0.8285], ["Si", 0.0394, 0.2333, 0.8335]]}, "structure_after_r2scan": {"lattice_angstrom": [[12.219, 0.0, 0.0], [0.0, 12.219, 0.0], [0.0, 0.0, 34.468]], "sites_fractional": [["In", 0.0036, 0.9875, 0.4205], ["In", 0.2208, 0.2448, 0.4469], ["In", 0.9437, 0.4495, 0.4342], ["In", 0.2773, 0.7825, 0.4518], ["In", 0.4736, 0.0125, 0.448], ["In", 0.8019, 0.2716, 0.4474], ["In", 0.4962, 0.4791, 0.4416], ["In", 0.7814, 0.7962, 0.4436], ["As", 0.1212, 0.3769, 0.3968], ["As", 0.3589, 0.1344, 0.3994], ["As", 0.1443, 0.8501, 0.3937], ["As", 0.3787, 0.632, 0.4054], ["As", 0.6334, 0.3639, 0.401], ["As", 0.8713, 0.131, 0.3923], ["As", 0.6181, 0.8912, 0.4035], ["As", 0.8625, 0.6289, 0.4], ["In", 0.0041, 0.2515, 0.3524], ["In", 0.2511, 0.0012, 0.3544], ["In", 0.9944, 0.7382, 0.3548], ["In", 0.2529, 0.5049, 0.3571], ["In", 0.4979, 0.2484, 0.3568], ["In", 0.7432, 0.9987, 0.3546], ["In", 0.5052, 0.7548, 0.3579], ["In", 0.7443, 0.5001, 0.3553], ["As", 0.125, 0.125, 0.3102], ["As", 0.375, 0.375, 0.3102], ["As", 0.125, 0.625, 0.3102], ["As", 0.375, 0.875, 0.3102], ["As", 0.625, 0.125, 0.3102], ["As", 0.875, 0.375, 0.3102], ["As", 0.625, 0.625, 0.3102], ["As", 0.875, 0.875, 0.3102], ["In", 0.0, 0.0, 0.2659], ["In", 0.25, 0.25, 0.2659], ["In", 0.0, 0.5, 0.2659], ["In", 0.25, 0.75, 0.2659], ["In", 0.5, 0.0, 0.2659], ["In", 0.75, 0.25, 0.2659], ["In", 0.5, 0.5, 0.2659], ["In", 0.75, 0.75, 0.2659], ["As", 0.125, 0.375, 0.2216], ["As", 0.375, 0.125, 0.2216], ["As", 0.125, 0.875, 0.2216], ["As", 0.375, 0.625, 0.2216], ["As", 0.625, 0.375, 0.2216], ["As", 0.875, 0.125, 0.2216], ["As", 0.625, 0.875, 0.2216], ["As", 0.875, 0.625, 0.2216], ["In", 0.0, 0.25, 0.1772], ["In", 0.25, 0.0, 0.1772], ["In", 0.0, 0.75, 0.1772], ["In", 0.25, 0.5, 0.1772], ["In", 0.5, 0.25, 0.1772], ["In", 0.75, 0.0, 0.1772], ["In", 0.5, 0.75, 0.1772], ["In", 0.75, 0.5, 0.1772], ["As", 0.125, 0.125, 0.1329], ["As", 0.375, 0.375, 0.1329], ["As", 0.125, 0.625, 0.1329], ["As", 0.375, 0.875, 0.1329], ["As", 0.625, 0.125, 0.1329], ["As", 0.875, 0.375, 0.1329], ["As", 0.625, 0.625, 0.1329], ["As", 0.875, 0.875, 0.1329], ["In", 0.0107, 0.9922, 0.0876], ["In", 0.2507, 0.2505, 0.0883], ["In", 0.9953, 0.5048, 0.0897], ["In", 0.2437, 0.7567, 0.0881], ["In", 0.499, 0.0002, 0.0897], ["In", 0.7544, 0.247, 0.0896], ["In", 0.4953, 0.5022, 0.0873], ["In", 0.7578, 0.741, 0.0913], ["As", 0.1207, 0.3786, 0.0439], ["As", 0.3771, 0.1219, 0.0406], ["As", 0.1086, 0.8567, 0.038], ["As", 0.3809, 0.6431, 0.0443], ["As", 0.6261, 0.3629, 0.0433], ["As", 0.8811, 0.1247, 0.0446], ["As", 0.6152, 0.8552, 0.051], ["As", 0.8871, 0.6376, 0.0431], ["In", 0.9993, 0.2501, 0.9997], ["In", 0.2534, 0.981, 0.0034], ["In", 0.9653, 0.7434, 0.9751], ["In", 0.2334, 0.5299, 0.0079], ["In", 0.5363, 0.2107, 0.9993], ["In", 0.7695, 0.9557, 0.0156], ["In", 0.524, 0.7502, 0.9911], ["In", 0.7335, 0.5219, 0.0103], ["N", 0.984, 0.6103, 0.9363], ["O", 0.2135, 0.9568, 0.5416], ["N", 0.5873, 0.608, 0.8311], ["Si", 0.9349, 0.9472, 0.5041], ["O", 0.9301, 0.3824, 0.7749], ["O", 0.589, 0.4883, 0.761], ["N", 0.5284, 0.0433, 0.6086], ["Si", 0.6089, 0.205, 0.5004], ["N", 0.2977, 0.0439, 0.7051], ["Si", 0.536, 0.8356, 0.5699], ["O", 0.0203, 0.8646, 0.5264], ["Si", 0.6531, 0.6218, 0.8779], ["N", 0.933, 0.5915, 0.7501], ["N", 0.0584, 0.2667, 0.9434], ["O", 0.4029, 0.6615, 0.6628], ["Si", 0.5236, 0.5413, 0.9484], ["O", 0.0428, 0.6015, 0.6182], ["N", 0.884, 0.8941, 0.9766], ["N", 0.2392, 0.769, 0.5214], ["O", 0.393, 0.004, 0.8136], ["O", 0.2787, 0.3225, 0.9412], ["Si", 0.8448, 0.6263, 0.5686], ["O", 0.114, 0.5971, 0.5364], ["O", 0.5766, 0.1723, 0.9332], ["O", 0.6339, 0.4436, 0.5745], ["O", 0.9058, 0.5646, 0.5335], ["O", 0.3324, 0.9578, 0.6334], ["O", 0.4169, 0.6337, 0.9517], ["O", 0.6043, 0.6986, 0.6756], ["Si", 0.8486, 0.593, 0.7099], ["Si", 0.2894, 0.6547, 0.6853], ["O", 0.5311, 0.014, 0.6917], ["Si", 0.2161, 0.7367, 0.7664], ["O", 0.5524, 0.1685, 0.8576], ["Si", 0.3438, 0.4371, 0.5143], ["Si", 0.8956, 0.5062, 0.7889], ["O", 0.8972, 0.7437, 0.5802], ["Si", 0.2382, 0.6378, 0.5405], ["O", 0.4439, 0.4099, 0.5433], ["Si", 0.397, 0.882, 0.7915], ["B", 0.0263, 0.9173, 0.6669], ["O", 0.796, 0.0734, 0.9408], ["O", 0.2702, 0.8406, 0.7881], ["O", 0.4571, 0.1194, 0.7525], ["B", 0.6039, 0.4864, 0.6101], ["O", 0.8917, 0.4123, 0.9189], ["Si", 0.7115, 0.7748, 0.6797], ["O", 0.6109, 0.2458, 0.6114], ["Si", 0.2811, 0.5102, 0.7986], ["N", 0.9091, 0.1894, 0.8076], ["Si", 0.6636, 0.07, 0.9444], ["O", 0.0147, 0.2971, 0.8688], ["N", 0.8979, 0.1898, 0.7252], ["O", 0.1558, 0.2492, 0.5813], ["Si", 0.3262, 0.8938, 0.5246], ["N", 0.61, 0.9879, 0.908], ["Si", 0.873, 0.2632, 0.768], ["O", 0.4214, 0.3181, 0.884], ["O", 0.5622, 0.1677, 0.5423], ["Si", 0.2654, 0.4123, 0.7185], ["O", 0.7818, 0.5625, 0.9575], ["Si", 0.7617, 0.9723, 0.568], ["Si", 0.0748, 0.9163, 0.8999], ["B", 0.0099, 0.6723, 0.755], ["B", 0.3784, 0.2925, 0.6639], ["O", 0.411, 0.5076, 0.7995], ["O", 0.7967, 0.7145, 0.7085], ["O", 0.7023, 0.0739, 0.7175], ["N", 0.0834, 0.7469, 0.7577], ["O", 0.5348, 0.7371, 0.5378], ["N", 0.1328, 0.2203, 0.5003], ["Si", 0.6685, 0.8542, 0.9097], ["O", 0.6854, 0.895, 0.6952], ["O", 0.7484, 0.5077, 0.719], ["Si", 0.1366, 0.8479, 0.5462], ["O", 0.6862, 0.7144, 0.4818], ["O", 0.851, 0.7427, 0.8354], ["Si", 0.1341, 0.3048, 0.5391], ["O", 0.041, 0.5043, 0.4766], ["O", 0.5558, 0.3747, 0.8273], ["O", 0.7203, 0.6434, 0.5548], ["O", 0.5462, 0.5812, 0.6118], ["N", 0.9087, 0.898, 0.4594], ["Si", 0.3747, 0.1179, 0.7893], ["B", 0.0875, 0.5574, 0.9335], ["O", 0.3304, 0.2791, 0.6291], ["O", 0.6287, 0.4334, 0.6437], ["Si", 0.4016, 0.0099, 0.5968], ["O", 0.1936, 0.6962, 0.6573], ["Si", 0.9461, 0.0518, 0.8081], ["O", 0.0316, 0.3903, 0.5428], ["O", 0.2107, 0.1795, 0.8886], ["O", 0.9783, 0.8285, 0.6473], ["O", 0.7406, 0.2681, 0.7572], ["O", 0.3199, 0.8737, 0.9618], ["Si", 0.609, 0.3049, 0.6525], ["Si", 0.5175, 0.6818, 0.6408], ["O", 0.7611, 0.5004, 0.7878], ["Si", 0.0108, 0.3618, 0.9093], ["O", 0.3991, 0.0689, 0.9013], ["O", 0.9951, 0.0677, 0.5049], ["O", 0.1111, 0.0934, 0.4498], ["O", 0.7329, 0.1751, 0.4884], ["N", 0.4205, 0.9122, 0.5603], ["Si", 0.861, 0.5455, 0.9216], ["B", 0.5327, 0.705, 0.8213], ["O", 0.6556, 0.892, 0.5661], ["O", 0.3277, 0.1138, 0.5811], ["O", 0.2372, 0.6309, 0.7953], ["O", 0.3086, 0.3086, 0.6968], ["O", 0.2878, 0.7132, 0.7267], ["Si", 0.0227, 0.5105, 0.522], ["O", 0.0508, 0.0849, 0.8378], ["O", 0.0969, 0.4634, 0.9108], ["N", 0.1889, 0.5944, 0.9543], ["Si", 0.8714, 0.9611, 0.9342], ["O", 0.9911, 0.0047, 0.9184], ["O", 0.8208, 0.9564, 0.5269], ["O", 0.6407, 0.8214, 0.9545], ["N", 0.2285, 0.4142, 0.764], ["B", 0.2211, 0.0937, 0.7329], ["O", 0.8555, 0.5549, 0.6087], ["N", 0.808, 0.8801, 0.8996], ["O", 0.3268, 0.5698, 0.5156], ["O", 0.1096, 0.8268, 0.9356], ["Si", 0.3026, 0.616, 0.9265], ["N", 0.4777, 0.7903, 0.8123], ["O", 0.4363, 0.9081, 0.7472], ["O", 0.3674, 0.3978, 0.4702], ["O", 0.2531, 0.118, 0.7703], ["B", 0.1842, 0.3605, 0.7999], ["O", 0.639, 0.0654, 0.9906], ["O", 0.3285, 0.508, 0.9003], ["O", 0.2375, 0.3844, 0.5321], ["O", 0.5795, 0.5444, 0.5069], ["Si", 0.249, 0.1909, 0.6069], ["Si", 0.1487, 0.682, 0.6135], ["O", 0.9767, 0.0137, 0.765], ["O", 0.1206, 0.273, 0.8034], ["O", 0.2708, 0.5213, 0.6947], ["Si", 0.9878, 0.0795, 0.723], ["O", 0.0108, 0.8509, 0.8669], ["B", 0.8655, 0.6336, 0.8481], ["O", 0.1908, 0.1189, 0.6403], ["O", 0.1401, 0.9211, 0.6655], ["O", 0.7679, 0.7768, 0.6376], ["Si", 0.4304, 0.0197, 0.7217], ["B", 0.9417, 0.5737, 0.6333], ["O", 0.5172, 0.7878, 0.6133], ["Si", 0.1872, 0.229, 0.9328], ["B", 0.0778, 0.1243, 0.4868], ["Si", 0.542, 0.4932, 0.8056], ["N", 0.7958, 0.5995, 0.881], ["O", 0.8665, 0.9621, 0.828], ["N", 0.9366, 0.5583, 0.8307], ["Si", 0.5709, 0.4321, 0.5338], ["N", 0.3683, 0.9073, 0.4783], ["O", 0.5237, 0.1614, 0.4685], ["O", 0.1167, 0.1212, 0.7223], ["N", 0.212, 0.9469, 0.8943], ["O", 0.6121, 0.3419, 0.503], ["O", 0.7024, 0.2601, 0.6812], ["Si", 0.8774, 0.8239, 0.6173], ["O", 0.851, 0.9433, 0.601], ["N", 0.5871, 0.5425, 0.9079], ["Si", 0.5272, 0.094, 0.895], ["O", 0.631, 0.7576, 0.881], ["O", 0.4569, 0.4217, 0.9538], ["O", 0.1238, 0.7953, 0.5893], ["O", 0.391, 0.2284, 0.815], ["Si", 0.6343, 0.6653, 0.5197], ["O", 0.5789, 0.5812, 0.9898], ["O", 0.2513, 0.6312, 0.5878], ["B", 0.6996, 0.4963, 0.7548], ["Si", 0.6035, 0.1358, 0.5857], ["Si", 0.8788, 0.8564, 0.8565], ["Si", 0.3725, 0.3924, 0.9179], ["Si", 0.7563, 0.194, 0.717], ["Si", 0.2377, 0.0085, 0.6611], ["Si", 0.2684, 0.0678, 0.9047], ["N", 0.9663, 0.9979, 0.6854], ["B", 0.6392, 0.9945, 0.7008], ["O", 0.2871, 0.7306, 0.903], ["Si", 0.4821, 0.277, 0.8448], ["O", 0.2324, 0.1077, 0.9518], ["O", 0.4863, 0.2949, 0.672], ["O", 0.7284, 0.0955, 0.5779], ["O", 0.9236, 0.5648, 0.6725], ["Si", 0.2442, 0.8383, 0.9257], ["O", 0.2203, 0.4278, 0.8298], ["Si", 0.0291, 0.2183, 0.832]]}, "definitions": "The barrier for holes is the channel's valence edge less the insulator's, and that for electrons is the insulator's conduction edge less the channel's. By our own rule, the glass's valence edge passes over one filled level for every 20 anions, which in oxides usually puts it 0.2 to 0.7 eV under the highest, and with nitrogen can put it further. Its conduction edge passes over up to as many empty levels that are spread over fewer than ten atoms.", "notes_on_the_results": {"why_null": "Most of this design's stacks have no gap, so charge can cross their interfaces and pin the line-up. The mean barriers are left null, as are those of each stack with no gap."}, "run_times": ["r²SCAN and HSE06 on the channel's crystal in our DFT code (8 atoms): 52 s on 16 vCPUs (AMD EPYC).", "melt, quench and vibrations of the glass with PET-MAD, 6 runs (123 atoms): 1,423 to 1,888 s each on 4 vCPUs (AMD EPYC, Intel Xeon).", "r²SCAN relaxation of the glass in our DFT code, 6 runs (123 atoms): 105 to 310 s each on 16 vCPUs (AMD EPYC, Intel Xeon).", "levels of the glass in our DFT code, once with HSE06 and twice with dielectric-dependent PBE0, 6 runs (123 atoms): 286 to 684 s each on 16 vCPUs (AMD EPYC, Intel Xeon).", "melt and quench of the insulator on the channel with PET-MAD, 10 runs (279 atoms): 1,120 to 1,779 s each on 16 vCPUs (AMD EPYC).", "r²SCAN relaxation of the stack in our DFT code, 10 runs (279 atoms): 307 to 1,328 s each on 16 vCPUs (AMD EPYC, Intel Xeon)."]}